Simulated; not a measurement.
{"formula": "Mg2GaAl2", "space_group": "Cmmm", "property": "Bader charges", "method": {"name": "r²SCAN, with Bader's analysis of the density", "program": "our DFT code", "known_error": "In our tests on over 100 crystals, our DFT code's and VASP's mean charges of an element differed by 0.01 e in the median, and by about 0.3 e at most, in perchlorates, where our DFT code's match a calculation with all the electrons."}, "notes": ["A Bader charge is not an oxidation state: in a salt it's usually smaller, and in an alloy it also counts how the atoms share the space.", "Our own script averages the atoms' charges, and gives any maximum of the density on a bond between two like atoms of a non-metal or metalloid to those atoms.", "Electrons between the atoms, as in an electride, count as an atom's unless the density has a maximum there."], "structure": {"cell": {"a": 4.475, "b": 13.877, "c": 2.972}, "sites": [["Mg", "4i", 0, 0.1095, 0], ["Ga", "2c", 0.5, 0, 0.5], ["Al", "4j", 0, 0.3017, 0.5]], "relaxed_in": "r²SCAN", "starting_structure": "a calculated one from the Alexandria database"}, "values": {"mean_charges_e": {"Mg": 1.5, "Ga": -1.48, "Al": -0.76}, "mean_basin_volumes_Å3": {"Mg": 6.9, "Ga": 30.6, "Al": 24.0}}, "ground_state": {"method": "r²SCAN", "program": "our DFT code", "energy_above_hull_meV_per_atom": 79, "magnetic_order": "none"}, "notes_on_the_results": {"notes": ["The remaining notes are on the crystal's structure and ground state.", "The crystal's relaxation began in space group P2/m with 5 atoms in the primitive cell, and ended within 0.03 Å of the higher symmetry of space group Cmmm."]}, "run_times": {"this_property": ["Our DFT code, r²SCAN single point with Bader charges (5 atoms, 968 k-points): 13 s on 4 vCPUs (AMD EPYC)."]}}